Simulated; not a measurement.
{"formula": "AgV4Te8", "space_group": "F-43m", "property": "plasma frequency and Fermi velocity", "method": {"name": "r²SCAN+rVV10", "program": "The DFT code and BoltzTraP2 26.3.1", "known_error": "In our tests on 28 metals, its plasma frequencies missed the measured ones by 13% in the median and were mostly too high, most of all in the magnets Fe and FeSn, at 1.7 and 2.6 times the measured."}, "notes": ["BoltzTraP2 interpolated the bands from 35 irreducible k-points. The sums over the Fermi surface are at 300 K, without spin–orbit coupling. The plasma frequency is Drude's, unscreened. All electrons are taken to have one mean free path λ, which isn't calculated. Correlations that make electrons heavier are left out.", "These are the figures of the magnetic order that is given, and can change much with that order.", "The remaining notes are on the crystal's structure and ground state.", "r²SCAN+rVV10 can give a metal moments that are too large, or that the real one lacks, and can choose the wrong order."], "caution": "The crystal's structure or ground state is in some doubt; see the notes after the results.", "values": {"plasma_frequency_eV": 1.9, "rms_fermi_velocity_1e5_m_per_s": 3.98, "resistivity_times_mean_free_path_1e-16_ohm_m2": 60.8, "spin_polarisation_of_current_percent": -98}, "structure": {"cell": {"a": 11.064}, "sites": [["Ag", "4a", 0, 0, 0], ["V", "16e", 0.3912, 0.3912, 0.3912], ["Te", "16e", 0.1397, 0.1397, 0.1397], ["Te", "16e", 0.6305, 0.6305, 0.6305]], "relaxed_in": "r²SCAN+rVV10", "starting_structure": "a calculated one from the Alexandria database"}, "ground_state": {"method": "r²SCAN+rVV10", "program": "dft", "energy_above_hull_meV_per_atom": 71, "magnetic_order": "ferromagnetic"}, "notes_on_the_results": {"notes": ["The mean plasma frequency is 0.18 eV for the majority spin and 1.89 eV for the minority spin, which add in squares. In these sums the two spins have 0.03 and 0.20 states per eV and atom, with root-mean-square velocities of 0.99 and 4.28 × 10⁵ m/s. With one relaxation time, the current's spin polarisation is 98%, in favour of the minority spin.", "The remaining notes are on the crystal's structure and ground state.", "The V ions lie on a symmetry axis and, by a rough count from the net moment, may have their d level partly filled, and no run started from a Jahn–Teller distortion that alternates from ion to ion. So r²SCAN+rVV10 could have missed a gap that needs such a distortion, or an order of the orbitals or charges."]}, "run_times": {"this_property": ["r²SCAN+rVV10 single point with band energies, 3 runs (13 atoms, 7×7×7 k-mesh, spin-polarised): from 18 s (bands at 16 k-points) to 76 s (bands at 320 k-points) on 16 vCPUs (AMD EPYC), summing to 1.9 min.", "BoltzTraP2, band interpolation and Boltzmann transport, 2 runs (13 atoms, 9 bands): 5 s (16 irreducible k-points) and 5 s (35 irreducible k-points) on 4 vCPUs (AMD EPYC).", "Together these used 32 vCPU-minutes."]}}